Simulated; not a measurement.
{"formula": "LiCuGeS3", "space_group": "P2_1/m", "property": "relaxed structure and formation energy", "method": {"name": "r²SCAN+rVV10", "program": "dft", "known_error": "On layered crystals in our tests, it missed measured formation enthalpies by 0.08 eV per atom and volumes by 1.9% on average. Its competing phases and elements may have used any of our builds. Put on one zero, their energies agreed within 0.13 meV per atom in nine of ten, but about one magnetic run in fifty ended in another state."}, "notes": ["The hull is built from a list of measured and predicted phases of these elements, in the same method. Most of those were relaxed by a learned potential and then loosely by DFT, which in a few left the potential's cell as it was.", "In our tests the cohesive energies of 22 transition metals missed by 0.4 eV per atom on average, and a compound carries its elements' errors in proportion.", "A label such as S1 counts that element's sites, in the structure's order.", "The formation energy is relative to bcc Li, fcc Cu, diamond Ge and orthorhombic S₈.", "Our list of phases has no other structure of this formula, so none was compared.", "r²SCAN+rVV10 puts Cu's and Ag's filled d levels too high, so such a compound's gap is typically 0.6 to 1.1 eV too narrow, and can close."], "caution": "Some of these results are doubtful; see the notes after them.", "structure": {"cell": {"a": 6.32, "b": 3.653, "c": 10.193, "beta": 95.27}, "sites": [["Li", "2e", 0.0166, 0.25, 0.231], ["Cu", "2e", 0.6556, 0.25, 0.9836], ["Ge", "2e", 0.4024, 0.25, 0.7122], ["S", "2e", 0.2412, 0.25, 0.8986], ["S", "2e", 0.7412, 0.25, 0.7703], ["S", "2e", 0.7336, 0.25, 0.4049]], "relaxed_in": "r²SCAN+rVV10", "before_relaxation": {"source": "a calculated one from the Alexandria database", "space_group": "P2_1/m", "cell": {"a": 6.438, "b": 3.718, "c": 10.762, "beta": 98.26}, "sites": [["Li", "2e", 0.031, 0.25, 0.229], ["Cu", "2e", 0.661, 0.25, 0.9866], ["Ge", "2e", 0.3894, 0.25, 0.724], ["S", "2e", 0.2379, 0.25, 0.9008], ["S", "2e", 0.7306, 0.25, 0.7821], ["S", "2e", 0.7535, 0.25, 0.3883]]}}, "values": {"formation_energy_eV_per_atom": -0.636, "energy_above_hull_meV_per_atom": 89, "cohesive_energy_eV_per_atom": 3.81, "band_gap_eV": 0.33, "gap_is_direct": true, "least_direct_gap_eV": 0.33, "density_g_per_cm3": 3.39, "volume_Å3_per_atom": 19.52, "magnetic_order": "none", "dimensions_of_bonding": 2, "is_polar": false, "nearest_neighbours_Å": {"Ge–S": 2.17, "Cu–S": 2.25, "Li–S": 2.38}, "neighbours": {"Li": "5 S (2 at 2.38, 1 at 2.63 and 2 at 2.71 Å) [distorted LiS₅ square pyramid]", "Cu": "4 S (2 at 2.25, 1 at 2.29 and 1 at 2.68 Å) and 2 Cu at 2.73 Å [CuS₄ tetrahedron, uneven bonds, angles 90 to 115°]", "Ge": "4 S (1 at 2.17, 1 at 2.24 and 2 at 2.30 Å) [GeS₄ tetrahedron, angles 105 to 117°]", "S1": "1 Ge at 2.24 Å, 3 Cu (2 at 2.25 and 1 at 2.68 Å) and 2 Li at 2.71 Å", "S2": "1 Ge at 2.17 Å, 1 Cu at 2.29 Å and 2 Li at 2.38 Å", "S3": "2 Ge at 2.30 Å (105° apart) and 1 Li at 2.63 Å"}, "shortest_distances_of_other_pairs_Å": {"Cu–Ge": 3.07, "Li–Cu": 3.24, "Li–Ge": 3.31, "Li–Li": 3.65, "Ge–Ge": 3.65}, "lowest_mixture_of_other_formulas": [{"formula": "Li2GeS3", "space_group": "Cmc2_1", "share_of_atoms": 0.5, "formation_energy_eV_per_atom": -1.027, "structure_is_by_analogy": true}, {"formula": "Cu5Ge2S7", "space_group": "C2", "share_of_atoms": 0.467, "formation_energy_eV_per_atom": -0.43, "structure_is_by_analogy": true}, {"formula": "GeS2", "space_group": "I-42d", "share_of_atoms": 0.025, "formation_energy_eV_per_atom": -0.399, "structure_is_from": "the Materials Project"}, {"formula": "Ge", "share_of_atoms": 0.008}], "energy_above_that_mixture_meV_per_atom": 89}, "notes_on_the_results": {"notes": ["DFT reaches this structure both by itself and after a learned potential has taken the relaxation's first steps. No distortion of lower symmetry was looked for, except any that an order of spins or orbitals brings, so the crystal may be unstable against one.", "With a gap as narrow as this crystal's, r²SCAN+rVV10 can put the wrong valley lowest, as it does in Ge.", "Through its 5 S, Li shares edges with 2 Li, 1 Cu and 2 Ge, and corners with 6 Cu and 2 Ge. Through its 4 S, Cu shares edges with 1 Li, 2 Cu and 1 Ge, and corners with 6 Li, 2 Cu (Cu–S–Cu 109°) and 2 Ge. Through its 4 S, Ge shares edges with 2 Li and 1 Cu, and corners with 2 Li, 2 Cu and 2 Ge (Ge–S–Ge 105°).", "The strongest bonds, judged by their lengths, form layers, and the shortest contact between those is S–S at 3.72 Å.", "No moments survive from a start with parallel spins.", "The band gap is direct, at the zone-boundary point k = (0.5, 0, −0.5). Here k is in the reciprocal axes of the conventional cell."]}, "run_times": {"relaxation_and_ground_state": ["The learned potential PET-MAD, first guess at the structure, which DFT may not use (12 atoms): 17 s on 4 vCPUs (AMD EPYC).", "r²SCAN+rVV10 single point, 4 runs (12 atoms): from 7 s (60 k-points, light settings) to 16 s (40 k-points, spin-polarised) on 4 vCPUs (Intel Xeon), summing to 47 s.", "r²SCAN+rVV10 single point, 2 runs (12 atoms, 192 k-points): 10 s each on 16 vCPUs (Intel Xeon).", "r²SCAN+rVV10 relaxation, 4 runs (12 atoms): from 10 s (40 k-points, 4 steps) to 19 s (80 k-points, 9 steps) on 16 vCPUs (Intel Xeon), summing to 57 s.", "r²SCAN+rVV10 single point with band energies, 2 runs (12 atoms, 100 k-points): 10 s (bands at 24 k-points) and 14 s (bands at 145 k-points) on 16 vCPUs (Intel Xeon).", "r²SCAN+rVV10 single point with band energies (12 atoms, 100 k-points, bands at 10 k-points): 10 s on 4 vCPUs (Intel Xeon).", "Together these used 32 vCPU-minutes."]}}